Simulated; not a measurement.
{"formula": "Co2CuAl3", "space_group": "P4/mmm", "property": "altermagnetism and spin splitting", "method": {"name": "r²SCAN", "program": "dft", "known_error": "Its classing of a given order agreed with a second analysis for all 137 antiferromagnets in our tests, so it is as sure as the calculated order and structure."}, "notes": ["The remaining notes are on the crystal's structure and ground state.", "r²SCAN puts the magnetic metals Cr, Fe and Co too low in energy beside many of their compounds, so one that has been made can seem unstable, most of all where that element is among its competing phases.", "r²SCAN can give a metal moments that are too large, or that the real one lacks, and can choose the wrong order."], "caution": "The crystal's structure or ground state is in some doubt; see the notes after the results.", "values": {"is_altermagnet": false, "largest_spin_moment_within_a_sphere_μB": 0.71}, "structure": {"cell": {"a": 2.848, "c": 8.803}, "sites": [["Co", "2g", 0, 0, 0.337], ["Cu", "1a", 0, 0, 0], ["Al", "1d", 0.5, 0.5, 0.5], ["Al", "2h", 0.5, 0.5, 0.1797]], "relaxed_in": "r²SCAN", "starting_structure": "a calculated one from the Alexandria database"}, "ground_state": {"method": "r²SCAN", "program": "dft", "energy_above_hull_meV_per_atom": 7, "magnetic_order": "antiferromagnetic"}, "notes_on_the_results": {"notes": ["In the calculated order, spins are opposed in half of the Co–Co pairs at 2.85 Å and in none at 2.87 Å. The real crystal's pattern can be another.", "It isn't an altermagnet, since a translation takes one spin's atoms to the other's, which makes the two spins' bands the same at every k-point. None of the orders that were searched is one.", "The remaining notes are on the crystal's structure and ground state.", "In its magnetic order, a distortion strains the crystal by up to 0.9%, which is averaged out in the structure that is given."]}}